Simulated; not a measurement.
{"formula": "MgZn7Se8", "space_group": "F-43m", "property": "a dopant's or impurity's charge states, levels and formation energy", "of": {"defect": "As on Mg's site"}, "series": ["Guests on Mg's site in MgZn7Se8 (F-43m)", "As on Mg's site in different crystals"], "results": {"r²SCAN": {"method": {"name": "r²SCAN supercell at one k-point, searched from several starting structures in PBEsol, corrected for its size, and set against HSE06's band edges, with the energies of the states that are stable or nearly so from a larger supercell of 128 atoms", "program": "VASP 6.6.1 for the supercells and the alignment of the band edges, and our DFT code for the host's permittivities, gap in HSE06 and competing phases, with our own scripts for the search, the relaxations and the size correction", "known_error": "As it's run here, against 16 measured levels of s and p elements on a site (12 in Si or Ge), this method was 0.09 eV off on average, or 7% of the gap (34% at worst), where guessing mid-gap is 31% off. That passed our mark. It gave no value for 2 more. The tests of the method as it's run here weren't blind: the calculation, and our rules for which values count, were refined after results on those cases had been seen, though nothing was fitted to them. Formation energies were checked only for 8 interstitial 3d metals in Si, and were 0.43 eV (16%) from measured ones on average, and mostly too low.", "formation_energies": "They are VASP's, all raised by 0.02 eV, which is our DFT code's difference from it on single points at a charge of +1, each with its own elements. That is because VASP's PAW files here are lighter."}, "values": {"host_band_gap_in_HSE06_eV": 2.5, "stable_charges": [2, 1, 0, -1], "transition_levels": [{"charges": "+2/+1", "above_valence_band_eV": 0.29, "below_conduction_band_eV": 2.2}, {"charges": "+1/0", "above_valence_band_eV": 1.86, "below_conduction_band_eV": 0.64}, {"charges": "0/-1", "above_valence_band_eV": 2.25, "below_conduction_band_eV": 0.25}], "formation_energy_with_fermi_level_at_valence_band_top_eV": {"+3": 0.08, "+2": -0.18, "+1": 0.11, "0": 1.97, "-1": 4.21}, "formation_energy_with_fermi_level_in_mid_gap_eV": 1.36, "growth_for_these_energies": {"favours_the_defect": "most", "chemical_potentials_from_elements_at_0_K_eV": {"As": 0.0, "Mg": -2.71}, "in_equilibrium_with": ["the phases into which the crystal would decompose, in its place", "solid As₄Se₄ from the Materials Project", "solid MgSe from the Materials Project"]}, "unpaired_electrons": {"+2": 1, "+1": 0, "0": 1, "-1": 0}, "capture_of_a_carrier": {"charge_before": 0, "captures": "hole", "zero_phonon_line_eV": 1.86, "relaxation_energy_eV": 0.82, "mean_phonon_energy_meV": 12, "huang_rhys_factor": 70.1, "classical_barrier_to_nonradiative_capture_eV": 0.32, "emission_peak_if_radiative_eV": 1.03, "emission_width_at_300_K_eV": 0.49}}, "bader_charges": {"method": "Bader's partition of r²SCAN's density in our DFT code, on VASP's structures and spins, in units of e. They are usually much smaller than formal charges.", "by_the_cell's_charge": {"+2": {"guest": 0.64, "atom_that_it_replaces": 1.64, "nearest_neighbours": [{"element": "Se", "count": 4, "mean_charge": -0.58, "in_the_perfect_crystal": -1.04}]}, "+1": {"guest": 0.65, "atom_that_it_replaces": 1.64, "nearest_neighbours": [{"element": "Se", "count": 4, "mean_charge": -0.69, "in_the_perfect_crystal": -1.04}]}, "0": {"guest": 0.42, "atom_that_it_replaces": 1.64, "nearest_neighbours": [{"element": "Se", "count": 4, "mean_charge": -0.74, "in_the_perfect_crystal": -1.04}]}, "−1": {"guest": 0.2, "atom_that_it_replaces": 1.64, "nearest_neighbours": [{"element": "Zn", "count": 1, "mean_charge": 0.74, "in_the_perfect_crystal": 0.84}, {"element": "Se", "count": 3, "mean_charge": -0.76, "in_the_perfect_crystal": -1.04}]}}}, "second_code": {"method": "Our DFT code repeated the stable states in r²SCAN as single points on VASP's structures and spins, with its own PAW files and its own energies of the elements. It then searched each for a lower electronic state, with the spin free and the atoms held. The structures, the band edges, any change in a larger supercell and any hydrogen-like estimate are taken from the first calculation, so those aren't checked.", "levels_above_valence_band": {"(+2/+1)": {"VASP_eV": 0.29, "dft_eV": 0.31, "difference_as_percent_of_the_gap": 0.6}, "(+1/0)": {"VASP_eV": 1.86, "dft_eV": 1.86, "difference_as_percent_of_the_gap": 0.3}, "(0/−1)": {"VASP_eV": 2.25, "dft_eV": 2.24, "difference_as_percent_of_the_gap": -0.1}}, "formation_energy_from_the_elements_in_mid_gap": {"VASP_eV": 4.05, "dft_eV": 4.07, "difference_as_percent": 0.5}, "search_by_charge": {"+2": "It found no state more than 0.05 eV lower.", "+1": "It found no state more than 0.05 eV lower.", "0": "It found no state more than 0.05 eV lower.", "−1": "It found no state more than 0.05 eV lower."}}, "g0w0": {"method": "Our DFT code ran G₀W₀ from r²SCAN, without spin–orbit coupling, on the host's own cell, with a k-mesh of 2×2×2, and on the defect's closed shells, with the supercell's 64 sites and one k-point. A closed shell's quasiparticle gives the level with the atoms held, and our own code corrects that for the cell's size, taking its charge as a point. VASP's energy of the relaxation that follows is added where an electron leaves, and subtracted where one arrives. A level that takes several electrons at once is the mean of its steps. These levels weren't converged in the cell's size or checked against measurements, and a d or f level can depend strongly on the functional from which G₀W₀ starts.", "host's_gap_eV": 2.88, "levels": {"(+2/+1)": {"r²SCAN's_level_as_percent_of_HSE06's_gap": 12, "G₀W₀'s_level_above_its_valence_band_eV": 0.48, "as_percent_of_its_gap": 17, "steps": [{"from_charge": 1, "to_charge": 2, "G₀W₀'s_level_with_the_atoms_held_eV": 0.21, "r²SCAN's_relaxation_energy_eV": 0.3, "change_in_a_larger_supercell_eV": -0.03}]}, "(+1/0)": {"r²SCAN's_level_as_percent_of_HSE06's_gap": 74, "G₀W₀'s_level_above_its_valence_band_eV": 2.18, "as_percent_of_its_gap": 76, "steps": [{"from_charge": 1, "to_charge": 0, "G₀W₀'s_level_with_the_atoms_held_eV": 3.08, "r²SCAN's_relaxation_energy_eV": 0.97, "change_in_a_larger_supercell_eV": 0.06}]}, "(0/−1)": {"r²SCAN's_level_as_percent_of_HSE06's_gap": 90, "G₀W₀'s_level_above_its_valence_band_eV": 2.48, "as_percent_of_its_gap": 86, "steps": [{"from_charge": -1, "to_charge": 0, "G₀W₀'s_level_with_the_atoms_held_eV": 1.63, "r²SCAN's_relaxation_energy_eV": 0.81, "further_fall_to_the_orientation_as_found_eV": 0.07, "note": "That relaxation is to the final state as relaxed again from its copy nearest the initial structure. The further fall is probably an artefact of this supercell and its k-point. It enters the level as a relaxation does, since the larger supercell's change counts from the orientation as found.", "change_in_a_larger_supercell_eV": -0.02}]}}}}, "HSE06": {"method": {"name": "HSE06 supercell at one k-point, with the atoms relaxed from where r²SCAN left them after a search in PBEsol, and corrected for its size, with r²SCAN's changes of energy in a larger supercell of 128 atoms", "program": "Our DFT code, after the semilocal runs in VASP 6.6.1, with our own scripts for the search, the relaxations and the size correction", "known_error": "As it's run here, against 18 measured levels of s and p elements on a site (13 in Si or Ge), this method was 0.08 eV off on average, or 9% of the gap (36% at worst), and mostly too high, where guessing mid-gap is 32% off. That passed our mark. The tests of the method as it's run here weren't blind: the calculation, and our rules for which values count, were refined after results on those cases had been seen, though nothing was fitted to them."}, "values": {"host_band_gap_eV": 2.5, "stable_charges": [2, 1, 0, -1], "transition_levels": [{"charges": "+2/+1", "above_valence_band_eV": 0.33, "below_conduction_band_eV": 2.16}, {"charges": "+1/0", "above_valence_band_eV": 1.87, "below_conduction_band_eV": 0.62}, {"charges": "0/-1", "above_valence_band_eV": 2.28, "below_conduction_band_eV": 0.22}], "capture_of_a_carrier": {"charge_before": 0, "captures": "hole", "zero_phonon_line_eV": 1.87, "relaxation_energy_eV": 0.86, "mean_phonon_energy_meV": 13, "huang_rhys_factor": 66.5, "classical_barrier_to_nonradiative_capture_eV": 0.3, "emission_peak_if_radiative_eV": 1.01, "emission_width_at_300_K_eV": 0.5}}, "second_code": {"method": "For a random sample, VASP repeated this study in HSE06 with its own PAW files, from the same structures of r²SCAN's, which it relaxed. It shares the host's gap, the step from the supercell's k-point to the valence-band top, the permittivity and r²SCAN's changes in a larger supercell. It tried only the spins that r²SCAN had, and made no search for a lower state.", "levels_above_valence_band": {"(+2/+1)": {"dft_eV": 0.33, "VASP_eV": 0.31, "difference_as_percent_of_the_gap": -0.9}, "(+1/0)": {"dft_eV": 1.87, "VASP_eV": 1.9, "difference_as_percent_of_the_gap": 1.0}, "(0/−1)": {"dft_eV": 2.28, "VASP_eV": 2.32, "difference_as_percent_of_the_gap": 1.4}}, "formation_energy_from_the_elements_in_mid_gap": {"dft_eV": 4.04, "VASP_eV": 4.08, "difference_as_percent": 0.9}}}, "DD-RSH-CAM": {"method": {"name": "DD-RSH-CAM supercell at one k-point, with the atoms relaxed from where r²SCAN left them after a search in PBEsol, and corrected for its size, with r²SCAN's changes of energy in a larger supercell of 128 atoms", "program": "Our DFT code, after the semilocal runs in VASP 6.6.1, with our own scripts for the search, the relaxations and the size correction", "known_error": "As it's run here, against 16 measured levels of s and p elements on a site (13 in Si or Ge), this method was 0.10 eV off on average, or 10% of the gap (42% at worst), and mostly too high, where guessing mid-gap is 31% off. That passed our mark. It gave no value for 2 more. The tests of the method as it's run here weren't blind: the calculation, and our rules for which values count, were refined after results on those cases had been seen, though nothing was fitted to them."}, "values": {"host_band_gap_eV": 3.2, "stable_charges": [3, 2, 1, 0, -1], "transition_levels": [{"charges": "+3/+2", "above_valence_band_eV": 0.24, "below_conduction_band_eV": 2.96}, {"charges": "+2/+1", "above_valence_band_eV": 0.69, "below_conduction_band_eV": 2.51}, {"charges": "+1/0", "above_valence_band_eV": 2.19, "below_conduction_band_eV": 1.01}, {"charges": "0/-1", "above_valence_band_eV": 2.69, "below_conduction_band_eV": 0.51}], "capture_of_a_carrier": {"charge_before": 0, "captures": "hole", "zero_phonon_line_eV": 2.19, "relaxation_energy_eV": 0.88, "mean_phonon_energy_meV": 13, "huang_rhys_factor": 65.5, "classical_barrier_to_nonradiative_capture_eV": 0.49, "emission_peak_if_radiative_eV": 1.31, "emission_width_at_300_K_eV": 0.51}}, "second_code": {"method": "For a random sample, VASP repeated this study in DD-RSH-CAM with its own PAW files, from the same structures of r²SCAN's, which it relaxed. It shares the host's gap, the step from the supercell's k-point to the valence-band top, the permittivity and r²SCAN's changes in a larger supercell. It tried only the spins that r²SCAN had, and made no search for a lower state."}}}, "agreement": "The functionals r²SCAN, HSE06 and DD-RSH-CAM agree that this defect can turn positive (a donor level) or negative (an acceptor level), but not on its charges: in r²SCAN and HSE06 it is stable at a charge of +2, +1, 0 and −1; in DD-RSH-CAM at +3, +2, +1, 0 and −1. A level counts here however deep it is, and needn't dope the crystal. Of the levels that can be compared, (+2/+1) differs most: r²SCAN, HSE06 and DD-RSH-CAM put it 12%, 13% and 22% of the way up their gaps, and differ by 10% of the gap. These results aren't independent: the hybrids start from r²SCAN's structures and spins, or from each other's, and try no other charge, and r²SCAN takes HSE06's band edges.", "formation_energy_from_the_elements_in_mid_gap": {"about": "The guest comes from its element at 0 K, and any atom that it replaces returns to its own, so no compound limits their chemical potentials. The Fermi level is in the middle of HSE06's gap, and each method has its own lowest charge there. The elements have r²SCAN's structures and magnetic orders in each method, but for weak moments and moves worth under 0.05 eV, and any change that r²SCAN found in a larger supercell is added in each. Unless it's noted otherwise, the r²SCAN and rev-vdW-DF2 values are VASP's, shifted by our DFT code's difference from it on single points in r²SCAN. The HSE06 value comes from the same code and supercells as its levels, with no dispersion forces. The rev-vdW-DF2 value comes from single points in VASP on r²SCAN's structures and spins, at each charge within 0.5 eV of the lowest in r²SCAN. HSE06's and rev-vdW-DF2's formation energies haven't been checked against measurements.", "r²SCAN": {"program": "VASP, shifted towards our DFT code", "charge": 1, "energy_eV": 4.07}, "HSE06": {"program": "our DFT code", "charge": 1, "energy_eV": 4.04, "by_charge_with_fermi_level_at_valence_band_top_eV": {"+2": 2.46, "+1": 2.79, "0": 4.67, "−1": 6.95}}, "rev-vdW-DF2": {"program": "VASP, shifted towards our DFT code", "charge": 1, "energy_eV": 3.48}, "agreement": {"on_the_sign": "they agree", "spread_eV": 0.59, "spread_as_percent_of_the_mean_size": 15}}, "explaining_quantities": {"about": "These are for the first supercell, and the charges that came out stable, except those whose energy is only an estimate. Each functional relaxes from the last one's structure, and stops once it's predicted to gain under 8 meV more (16 in r²SCAN, after its first step), so distances may be a few hundredths of an Å off its own minimum, or still the last one's. One k-point can split bonds that should be equal, by as much as 6% for a soft centre in a narrow gap, and so a splitting of that size doesn't show a real distortion. A guest's move off its site may be false too. Orbitals are Kohn–Sham ones at the supercell's one k-point, which misses the band edges, and count from that functional's own valence-band top with no correction for the cell's charge, so they aren't transition levels. The nearest atoms needn't all be bonded.", "host_band_edges_on_r²SCAN's_structure_with_the_mean_potentials_aligned": {"r²SCAN": {"valence_band_top_eV": 0.0, "conduction_band_bottom_eV": 1.95}, "HSE06": {"valence_band_top_eV": -0.34, "conduction_band_bottom_eV": 2.16}}, "host_static_permittivity_in_r²SCAN_principal_values": [9.2, 9.2, 9.2], "r²SCAN": {"moments_and_shares": "within VASP's atomic spheres", "nearest_atoms_of_the_replaced_atom_Å": {"Se": [2.52, 2.52, 2.52, 2.52]}, "by_charge": {"+2": {"nearest_atoms_Å": {"Se": [2.5, 2.52, 2.52, 2.52]}, "guest_off_its_site_Å": 0.01, "largest_move_of_a_host_atom_Å": 0.11, "the_cell's_moment_μB": 1, "moment_on_the_guest_μB": 0.07, "highest_filled_orbital": {"eV": 0.06, "percent_on_the_guest": 16}, "lowest_empty_orbital": {"eV": 0.52, "percent_on_the_guest": 17}}, "+1": {"nearest_atoms_Å": {"Se": [2.56, 2.62, 2.62, 2.62]}, "guest_off_its_site_Å": 0.06, "largest_move_of_a_host_atom_Å": 0.13, "the_cell's_moment_μB": 0, "highest_filled_orbital": {"eV": 0.28, "percent_on_the_guest": 14}, "lowest_empty_orbital": {"eV": 2.39, "percent_on_the_guest": 43}}, "0": {"nearest_atoms_Å": {"Se": [2.59, 2.6, 2.6, 3.12]}, "guest_off_its_site_Å": 0.78, "largest_move_of_a_host_atom_Å": 0.22, "the_cell's_moment_μB": 1, "moment_on_the_guest_μB": 0.35, "highest_filled_orbital": {"eV": 1.04, "percent_on_the_guest": 44}, "lowest_empty_orbital": {"eV": 2.13, "percent_on_the_guest": 52}}, "-1": {"nearest_atoms_Å": {"Zn": [2.49], "Se": [2.6, 2.64, 2.64]}, "guest_off_its_site_Å": 0.86, "largest_move_of_a_host_atom_Å": 0.96, "the_cell's_moment_μB": 0, "highest_filled_orbital": {"eV": 1.13, "percent_on_the_guest": 33}, "lowest_empty_orbital": {"eV": 2.79, "percent_on_the_guest": 2}}}}, "HSE06": {"moments_and_shares": "Hirshfeld's and Voronoi's, in our DFT code", "nearest_atoms_of_the_replaced_atom_Å": {"Se": [2.52, 2.52, 2.52, 2.52]}, "by_charge": {"+2": {"nearest_atoms_Å": {"Se": [2.48, 2.5, 2.5, 2.5]}, "guest_off_its_site_Å": 0.0, "largest_move_of_a_host_atom_Å": 0.1, "the_cell's_moment_μB": 1, "moment_on_the_guest_μB": 0.08, "highest_filled_orbital": {"eV": 0.29, "percent_on_the_guest": 13}, "lowest_empty_orbital": {"eV": 1.13, "percent_on_the_guest": 14}}, "+1": {"nearest_atoms_Å": {"Se": [2.53, 2.59, 2.59, 2.59]}, "guest_off_its_site_Å": 0.06, "largest_move_of_a_host_atom_Å": 0.1, "the_cell's_moment_μB": 0, "highest_filled_orbital": {"eV": 0.47, "percent_on_the_guest": 12}, "lowest_empty_orbital": {"eV": 2.99, "percent_on_the_guest": 39}}, "0": {"nearest_atoms_Å": {"Se": [2.57, 2.57, 2.57, 3.06]}, "guest_off_its_site_Å": 0.76, "largest_move_of_a_host_atom_Å": 0.23, "the_cell's_moment_μB": 1, "moment_on_the_guest_μB": 0.59, "highest_filled_orbital": {"eV": 1.09, "percent_on_the_guest": 43}, "lowest_empty_orbital": {"eV": 2.67, "percent_on_the_guest": 51}}, "-1": {"nearest_atoms_Å": {"Zn": [2.51], "Se": [2.59, 2.61, 2.61]}, "guest_off_its_site_Å": 0.84, "largest_move_of_a_host_atom_Å": 0.96, "the_cell's_moment_μB": 0, "highest_filled_orbital": {"eV": 1.23, "percent_on_the_guest": 32}, "lowest_empty_orbital": {"eV": 3.37, "percent_on_the_guest": 2}}}}, "DD-RSH-CAM": {"moments_and_shares": "Hirshfeld's and Voronoi's, in our DFT code", "nearest_atoms_of_the_replaced_atom_Å": {"Se": [2.51, 2.51, 2.51, 2.51]}, "by_charge": {"+3": {"nearest_atoms_Å": {"Se": [2.36, 2.36, 2.36, 2.36]}, "guest_off_its_site_Å": 0.01, "largest_move_of_a_host_atom_Å": 0.16, "the_cell's_moment_μB": 0, "highest_filled_orbital": {"eV": -0.28, "percent_on_the_guest": 0}, "lowest_empty_orbital": {"eV": 1.77, "percent_on_the_guest": 16}}, "+2": {"nearest_atoms_Å": {"Se": [2.46, 2.48, 2.48, 2.48]}, "guest_off_its_site_Å": 0.01, "largest_move_of_a_host_atom_Å": 0.1, "the_cell's_moment_μB": 1, "moment_on_the_guest_μB": 0.09, "highest_filled_orbital": {"eV": 0.44, "percent_on_the_guest": 14}, "lowest_empty_orbital": {"eV": 1.71, "percent_on_the_guest": 14}}, "+1": {"nearest_atoms_Å": {"Se": [2.52, 2.58, 2.58, 2.58]}, "guest_off_its_site_Å": 0.07, "largest_move_of_a_host_atom_Å": 0.11, "the_cell's_moment_μB": 0, "highest_filled_orbital": {"eV": 0.62, "percent_on_the_guest": 13}, "lowest_empty_orbital": {"eV": 3.53, "percent_on_the_guest": 39}}, "0": {"nearest_atoms_Å": {"Se": [2.56, 2.56, 2.56, 3.05]}, "guest_off_its_site_Å": 0.79, "largest_move_of_a_host_atom_Å": 0.25, "the_cell's_moment_μB": 1, "moment_on_the_guest_μB": 0.59, "highest_filled_orbital": {"eV": 1.2, "percent_on_the_guest": 42}, "lowest_empty_orbital": {"eV": 3.2, "percent_on_the_guest": 50}}, "-1": {"nearest_atoms_Å": {"Zn": [2.54], "Se": [2.59, 2.6, 2.6]}, "guest_off_its_site_Å": 0.85, "largest_move_of_a_host_atom_Å": 0.92, "the_cell's_moment_μB": 0, "highest_filled_orbital": {"eV": 1.44, "percent_on_the_guest": 34}, "lowest_empty_orbital": {"eV": 4.07, "percent_on_the_guest": 2}}}}}, "structure": {"host": {"relaxed_in": "r²SCAN", "relaxed_by": "our DFT code", "cell": {"a": 11.404}, "sites": [["Mg", "4a", 0, 0, 0], ["Zn", "4b", 0.5, 0.5, 0.5], ["Zn", "24g", 0.0001, 0.25, 0.25], ["Se", "16e", 0.128, 0.128, 0.128], ["Se", "16e", 0.6251, 0.6251, 0.6251]], "starting_structure": "an ordered model of a disordered alloy, made by putting other elements into a structure from the Materials Project or the Crystallography Open Database and relaxing it with the learned potential PET-OMat"}, "defect_in_r²SCAN": {"supercell_vectors_Å": [[0.0, 11.404, 0.0], [-11.404, 0.0, 0.0], [0.0, 0.0, 11.404]], "the_16_nearest_atoms_from_the_guest_by_charge_Å": {"+2": [["Se", -1.44, -1.44, 1.44], ["Se", 1.45, 1.45, 1.46], ["Se", 1.46, -1.46, -1.46], ["Se", -1.46, 1.46, -1.46], ["Zn", 2.89, 0.07, -2.89], ["Zn", 0.07, 2.89, -2.89], ["Zn", 2.89, 2.89, -0.07], ["Zn", -0.08, 2.89, 2.9], ["Zn", -0.08, -2.9, -2.89], ["Zn", -2.9, -0.08, -2.89], ["Zn", 2.89, -0.08, 2.9], ["Zn", -2.9, 2.89, 0.08], ["Zn", 2.89, -2.9, 0.08], ["Zn", -2.9, 0.08, 2.9], ["Zn", 0.08, -2.9, 2.9], ["Zn", -2.9, -2.9, -0.08]], "+1": [["Se", -1.48, -1.48, 1.47], ["Se", 1.48, -1.59, -1.47], ["Se", 1.48, 1.48, 1.59], ["Se", -1.59, 1.48, -1.48], ["Zn", 2.84, 2.84, 0.01], ["Zn", 2.84, -0.02, -2.85], ["Zn", -0.03, 2.84, -2.85], ["Zn", -0.07, 2.86, 2.94], ["Zn", -0.07, -2.94, -2.86], ["Zn", 2.86, -0.08, 2.94], ["Zn", -2.94, -0.07, -2.86], ["Zn", -2.94, 2.86, 0.07], ["Zn", 2.86, -2.95, 0.07], ["Zn", -2.91, 0.02, 2.9], ["Zn", 0.02, -2.91, 2.9], ["Zn", -2.91, -2.91, -0.03]], "0": [["Se", 1.11, 1.11, 2.07], ["Se", -2.07, 1.11, -1.12], ["Se", 1.11, -2.07, -1.12], ["Se", -1.8, -1.8, 1.8], ["Zn", 2.43, 2.43, 0.48], ["Zn", 2.43, -0.47, -2.44], ["Zn", -0.47, 2.43, -2.44], ["Se", 0.97, 3.81, -0.97], ["Se", 3.81, 0.97, -0.97], ["Se", 0.96, 0.96, -3.82], ["Zn", 2.44, -0.5, 3.36], ["Zn", -0.5, 2.44, 3.36], ["Zn", -3.38, 2.43, 0.49], ["Zn", -3.37, -0.5, -2.44], ["Zn", 2.43, -3.38, 0.49], ["Zn", -0.5, -3.38, -2.44]], "-1": [["Zn", -1.76, -1.76, -0.18], ["Se", -1.03, -1.03, 2.15], ["Se", 2.09, -1.09, -1.19], ["Se", -1.1, 2.09, -1.19], ["Se", 1.96, 1.96, 1.78], ["Zn", 0.59, -2.42, -2.59], ["Zn", -2.42, 0.59, -2.59], ["Se", -3.8, -0.82, -1.14], ["Se", -0.82, -3.8, -1.14], ["Se", -0.88, -0.88, -3.9], ["Zn", -2.32, 0.63, 3.33], ["Zn", 0.63, -2.33, 3.34], ["Zn", -2.35, 3.44, 0.42], ["Zn", 3.44, -2.34, 0.42], ["Zn", 0.55, 3.38, -2.45], ["Zn", 3.39, 0.55, -2.45]]}}}, "notes": {"on all the methods": ["Charges from +3 to −1 were calculated, in a supercell of 64 atoms whose images lie 11.4 Å apart. There, at one mean-value k-point, away from Γ, VASP relaxed 52 defect structures with PBEsol, and then, with r²SCAN, the best at each charge that the defect held. A relaxation stops, often at its first step in the second functional, once it is predicted to gain under 4 meV more in the first or 8 meV in the second (16 after its first step), and that gain is counted. One that runs out of steps may have up to 50 meV left. The size correction (after Kumagai and Oba) uses a static permittivity of 9.2. Of the structures in PBEsol, 28 began from random distortions, at charges of +3, +2, +1, 0 and −1. Where PBEsol left other forms near the best there, the lowest few were relaxed in r²SCAN too. Last, six in PBEsol began from the best structure of a nearby charge. That stage found no clearly lower state that is counted.", "Only the nearest neighbours are listed, so longer bonds may be left out.", "Every value leaves out spin–orbit coupling, which in r²SCAN narrows the host's gap by 0.12 eV (6%).", "The host was relaxed with its symmetry kept. On a coarser k-mesh that both codes took, VASP's gap with the supercell's PAW files differs from our DFT code's in HSE06 by −0.019 eV (−0.7%), and in DD-RSH-CAM by −0.023 eV (−0.7%).", "DD-RSH-CAM's share of exact exchange comes from the electronic permittivity in r²SCAN, and wasn't made self-consistent. Fitted to the screening in the random-phase approximation on r²SCAN's bands, its inverse range is 1.22 Å⁻¹.", "The search can still miss a lower structure. In 91 settled defects of a random sample, twelve further random starting structures at each charge that they held lowered the least energy at some Fermi level by over 0.1 eV in 11, in r²SCAN's first supercell. The median of those falls was 0.4 eV (17% of the gap), and the largest 1.9 eV. Counting unstable charges too, 27 of 424 states fell by over 0.1 eV. This record's values include no such further random structures.", "To scale any error here, 0.1 eV is 4% of this crystal's gap in HSE06. The tests and other runs of ours that the methods' notes cite mostly used earlier builds of the programs."], "on r²SCAN": ["Aligned by the mean electrostatic potential, HSE06's valence-band top lies 0.34 eV below r²SCAN's, and its conduction-band bottom 0.20 eV above r²SCAN's, whose gap is 1.95 eV with the supercell's settings. Unless it is said below, a deep level stays put while those edges move, so its depth changes by that edge's shift.", "With r²SCAN, VASP also relaxed the states that are stable or nearly so in a larger supercell, of 128 atoms whose images lie 16.1 Å apart, and corrected them likewise. That changed their energies by +0.21 eV at +3, +0.07 eV at +2, +0.04 eV at +1, +0.11 eV at 0 and +0.09 eV at −1. The results include those changes, while the structures and the relaxation that follows a capture are the first cell's. Any other charge takes the change of the nearest one that was repeated. Counting from the valence-band top, the first cell alone gave (+2/+1) at 0.32 eV; (+1/0) at 1.79 eV; (0/−1) at 2.27 eV.", "At a charge of +2, with one unpaired electron and 84% of the atoms' spin on four Se and one As, it has 4 Se at 2.52 Å, where Mg had 4 Se at 2.53 Å. At a charge of +1, it has 4 Se at 2.56 to 2.62 Å, where Mg had 4 Se at 2.53 Å. At a charge of 0, with one unpaired electron and 62% of the atoms' spin on one As, it has 4 Se at 2.59 to 3.12 Å, where Mg had 4 Se at 2.53 Å, and lies 0.8 Å off the site. At a charge of −1, it has 1 Zn at 2.49 Å and 3 Se at 2.60 to 2.64 Å, where Mg had 4 Se at 2.53 Å (of which 1 Se is now 3.29 Å away), and lies 0.9 Å off the site, and one Zn atom has moved 1.0 Å towards the defect's site.", "These energies put the crystal 8 meV per atom above its competing phases of other formulas, which is within the functional's error, so it is taken as level with them, which narrows the chemical potentials' range or fixes them.", "At a charge of 0 the defect can capture a hole from the valence-band top, which frees 1.86 eV. The atoms then move, by 6.9 amu^½ Å in mass-weighted distance, and give 0.82 eV to phonons, so the emission peaks at 1.03 eV. Of that relaxation, 0.07 eV is the correction for the cell's size, mostly for the ions' polarisation beyond it. The motion and its forces are only those within the cell. By the forces that set off that motion, the phonons' mean energy is 12 meV, and so the Huang–Rhys factor is 70. That makes the band 0.23 eV wide at half its height in the cold, and 0.49 eV at 300 K. The two states' parabolas cross 0.32 eV up, which is the classical barrier to capture without light. Any error in HSE06's gap passes into these energies. Stiff modes rule the phonons' mean energy, so the Huang–Rhys factor is a lower bound. In our tests of an earlier version of this method in GaN, emission peaks were 0.15 to 0.9 eV too low, or 4 to 26% of its gap.", "That near the valence-band top, and at so high a charge, (+2/+1) may not lie in the gap at all, given the error of the correction for the cell's size.", "With the Fermi level less than 0.09 eV above the valence-band top its energy is below zero, so it would form until it had pushed the Fermi level back.", "At a charge of +3, where it isn't stable, the last carriers may be the band's own, which only so small a cell holds near the defect. The size correction reaches 1.6 eV in the first supercell, so the energy at a charge of +3 is less sure. The level (+2/+1) lies inside r²SCAN's own valence band, and would leave the gap if it moved with that edge to HSE06's. HSE06 often makes so wide a gap too narrow, by a few tenths of an eV or, in the widest, by over 2 eV, so levels may lie further from one edge or both than is given, and one just inside the true gap may be missed. The edges' error also passes into the formation energies of charged states, and of those with a shallow or localised carrier.", "The chemical potentials rest on energies at 0 K in r²SCAN, by our DFT code, of the elements, the host and any competing phases, each relaxed within its symmetry and searched for lower magnetic states in small cells. Those phases were picked from lists of known and predicted crystals by earlier calculations and learned potentials' estimates, so one may have been missed. Unmeasured cells that seem to be only the host with a little of the guest weren't counted.", "The formation energy depends only on the difference between the two chemical potentials, and other pairs may give the same.", "The potentials depend on a compound that is made of molecules, and is counted as a solid at 0 K. If it's a gas in a real growth, the defect's cost could differ by an eV or more."], "on HSE06": ["Our DFT code then relaxed the perfect cell and five of the defect's structures in HSE06, on the same lattice. The perfect cell's atoms hardly moved. The valence-band top and the gap of 2.50 eV are HSE06's by our DFT code for the crystal's own cell, whose atoms were relaxed likewise, but on a k-mesh and with its symmetry kept. That hardly changed the gap.", "At each structure's end our DFT code searched for a lower electronic state, with the net spin free. The atoms were held in that search, so it can miss a state that is lower only once they have moved. For the states that count it found none more than 0.03 eV lower.", "With r²SCAN, VASP also relaxed the states that are stable or nearly so in a larger supercell, of 128 atoms whose images lie 16.1 Å apart, and corrected them likewise. That changed their energies by +0.21 eV at +3, +0.07 eV at +2, +0.04 eV at +1, +0.11 eV at 0 and +0.09 eV at −1. HSE06 wasn't run in that cell, and its energies at those charges are given the same changes. Any other charge takes the change of the nearest one that was repeated.", "As the Fermi level rises through the gap, the defect's charge goes from +2 to +1, then 0, then −1. (+2/+1) lies 0.33 eV above the valence-band top and 2.16 eV below the conduction-band bottom. (+1/0) lies 1.87 eV above the valence-band top and 0.62 eV below the conduction-band bottom. (0/−1) lies 2.28 eV above the valence-band top and 0.22 eV below the conduction-band bottom.", "Counting from the valence-band top, the study from r²SCAN's energies, in the same gap, has (+2/+1) at 0.29 eV; (+1/0) at 1.86 eV; (0/−1) at 2.25 eV.", "At a charge of +2, with one unpaired electron and 79% of the atoms' spin on four Se and one As, it has 4 Se at 2.49 Å, where Mg had 4 Se at 2.53 Å. At a charge of +1, it has 4 Se at 2.53 to 2.59 Å, where Mg had 4 Se at 2.53 Å. At a charge of 0, with one unpaired electron and 59% of the atoms' spin on one As, it has 4 Se at 2.57 to 3.06 Å, where Mg had 4 Se at 2.53 Å, and lies 0.8 Å off the site. At a charge of −1, it has 1 Zn at 2.51 Å and 3 Se at 2.60 Å, where Mg had 4 Se at 2.53 Å (of which 1 Se is now 3.24 Å away), and lies 0.8 Å off the site, and one Zn atom has moved 1.0 Å towards the defect's site.", "The defect's own relaxation in HSE06 gained 0.02 eV at +3, 0.02 eV at +2, 0.02 eV at +1, 0.02 eV at 0 and 0.02 eV at −1.", "At a charge of 0 the defect can capture a hole from the valence-band top, which frees 1.87 eV. The atoms then move, by 6.8 amu^½ Å in mass-weighted distance, and give 0.86 eV to phonons, so the emission peaks at 1.01 eV. Of that relaxation, 0.07 eV is the correction for the cell's size, mostly for the ions' polarisation beyond it. The motion and its forces are only those within the cell. By the forces that set off that motion, the phonons' mean energy is 13 meV, and so the Huang–Rhys factor is 66. That makes the band 0.25 eV wide at half its height in the cold, and 0.50 eV at 300 K. The two states' parabolas cross 0.30 eV up, which is the classical barrier to capture without light. Any error in HSE06's gap passes into these energies. Stiff modes rule the phonons' mean energy, so the Huang–Rhys factor is a lower bound. This hybrid's light, as it's calculated here, wasn't checked against measurement.", "HSE06 often makes so wide a gap too narrow, by a few tenths of an eV or, in the widest, by over 2 eV, so levels may lie further from one edge or both than is given, and one just inside the true gap may be missed."], "on DD-RSH-CAM": ["Our DFT code then relaxed the perfect cell and five of the defect's structures in DD-RSH-CAM, on the same lattice. The perfect cell's atoms moved by up to 0.01 Å, which gained 0.02 eV, and the defect's structures were given the same moves beforehand. The valence-band top and the gap of 3.20 eV are DD-RSH-CAM's by our DFT code for the crystal's own cell, whose atoms were relaxed likewise, but on a k-mesh and with its symmetry kept. That hardly changed the gap. DD-RSH-CAM's share of exact exchange falls from 100% at short range to 16% at long range, which is the inverse of the crystal's electronic permittivity, and is half way between at 0.4 Å.", "At each structure's end our DFT code searched for a lower electronic state, with the net spin free. The atoms were held in that search, so it can miss a state that is lower only once they have moved. For the states that count it found none more than 0.03 eV lower.", "With r²SCAN, VASP also relaxed the states that are stable or nearly so in a larger supercell, of 128 atoms whose images lie 16.1 Å apart, and corrected them likewise. That changed their energies by +0.21 eV at +3, +0.07 eV at +2, +0.04 eV at +1, +0.11 eV at 0 and +0.09 eV at −1. DD-RSH-CAM wasn't run in that cell, and its energies at those charges are given the same changes. Any other charge takes the change of the nearest one that was repeated.", "As the Fermi level rises through the gap, the defect's charge goes from +3 to +2, then +1, then 0, then −1. (+3/+2) lies 0.24 eV above the valence-band top and 2.96 eV below the conduction-band bottom. (+2/+1) lies 0.69 eV above the valence-band top and 2.51 eV below the conduction-band bottom. (+1/0) lies 2.19 eV above the valence-band top and 1.01 eV below the conduction-band bottom. (0/−1) lies 2.69 eV above the valence-band top and 0.51 eV below the conduction-band bottom.", "Counting from the valence-band top, the study from r²SCAN's energies, in HSE06's gap of 2.5 eV, has (+2/+1) at 0.29 eV; (+1/0) at 1.86 eV; (0/−1) at 2.25 eV. That puts (+2/+1) 2.20 eV, (+1/0) 0.64 eV and (0/−1) 0.25 eV below HSE06's conduction-band bottom.", "At a charge of +3, it has 4 Se at 2.36 Å, where Mg had 4 Se at 2.52 Å. At a charge of +2, with one unpaired electron and 80% of the atoms' spin on four Se and one As, it has 4 Se at 2.48 Å, where Mg had 4 Se at 2.52 Å. At a charge of +1, it has 4 Se at 2.52 to 2.58 Å, where Mg had 4 Se at 2.52 Å. At a charge of 0, with one unpaired electron and 59% of the atoms' spin on one As, it has 4 Se at 2.56 to 3.05 Å, where Mg had 4 Se at 2.52 Å, and lies 0.8 Å off the site. At a charge of −1, it has 1 Zn at 2.54 Å and 3 Se at 2.59 Å, where Mg had 4 Se at 2.52 Å (of which 1 Se is now 3.24 Å away), and lies 0.9 Å off the site, and one Zn atom has moved 0.9 Å towards the defect's site.", "The defect's own relaxation in DD-RSH-CAM gained 0.03 eV at +3, 0.02 eV at +2, 0.02 eV at +1, 0.02 eV at 0 and 0.04 eV at −1.", "At a charge of 0 the defect can capture a hole from the valence-band top, which frees 2.19 eV. The atoms then move, by 7.0 amu^½ Å in mass-weighted distance, and give 0.88 eV to phonons, so the emission peaks at 1.31 eV. Of that relaxation, 0.07 eV is the correction for the cell's size, mostly for the ions' polarisation beyond it. The motion and its forces are only those within the cell. By the forces that set off that motion, the phonons' mean energy is 13 meV, and so the Huang–Rhys factor is 66. That makes the band 0.26 eV wide at half its height in the cold, and 0.51 eV at 300 K. The two states' parabolas cross 0.49 eV up, which is the classical barrier to capture without light. Any error in DD-RSH-CAM's gap passes into these energies. Stiff modes rule the phonons' mean energy, so the Huang–Rhys factor is a lower bound. This hybrid's light, as it's calculated here, wasn't checked against measurement.", "That near the valence-band top, and at so high a charge, (+3/+2) may not lie in the gap at all, given the error of the correction for the cell's size."]}, "run_times": ["HSE06 single point, with a search for lower states, in our DFT code, 2 runs (64 atoms): 235 to 373 s each on 8 vCPUs (AMD EPYC, Intel Xeon).", "HSE06 relaxation, with a search for lower states, in our DFT code, 6 runs (64 atoms): 91 to 984 s each on 8 vCPUs (AMD EPYC, Intel Xeon).", "HSE06 band edges of the host in our DFT code (16 atoms): 20 s on 16 vCPUs (AMD EPYC).", "HSE06 relaxation of the host's own cell in our DFT code (16 atoms): 105 s on 8 vCPUs (Intel Xeon).", "HSE06 band edges of the host in our DFT code (16 atoms): 64 s on 8 vCPUs (AMD EPYC).", "DD-RSH-CAM single point, with a search for lower states, in our DFT code, 2 runs (64 atoms): 190 to 280 s each on 8 vCPUs (AMD EPYC, Intel Xeon).", "DD-RSH-CAM relaxation, with a search for lower states, in our DFT code, 6 runs (64 atoms): 210 to 1,930 s each on 8 vCPUs (AMD EPYC, Intel Xeon).", "DD-RSH-CAM band edges of the host in our DFT code (16 atoms): 48 s on 16 vCPUs (AMD EPYC).", "DD-RSH-CAM relaxation of the host's own cell in our DFT code (16 atoms): 224 s on 8 vCPUs (Intel Xeon).", "DD-RSH-CAM band edges of the host in our DFT code (16 atoms): 260 s on 8 vCPUs (Intel Xeon).", "HSE06 single point of a reference in our DFT code, 2 runs (2 atoms): 17 to 28 s each on 8 vCPUs (AMD EPYC).", "r²SCAN single point, with a search for lower states, in our DFT code, 5 runs (64 atoms): 57 to 295 s each on 8 vCPUs (AMD EPYC, Intel Xeon).", "r²SCAN single point of a reference in our DFT code, 2 runs (2 atoms): 3 to 5 s each on 8 vCPUs (AMD EPYC).", "G₀W₀ of the host in our DFT code (16 atoms): 23 s on 16 vCPUs (AMD EPYC).", "G₀W₀ of a doped supercell in our DFT code, 2 runs (64 atoms): 129 to 354 s each on 16 vCPUs (AMD EPYC)."]}